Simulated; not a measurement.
{"formula": "PdAu2Bi2Sb2", "space_group": "C2/m", "property": "relaxed structure and formation energy", "method": {"name": "r²SCAN+rVV10", "program": "our DFT code"}, "notes": ["DFT took every step of the relaxation. No distortion of lower symmetry was looked for, except any that an order of spins or orbitals brings, so the crystal may be unstable against one.", "The values with spin–orbit coupling rest on a further run, with no atom moved. All the others leave it out. In our tests on six compounds, our DFT code and VASP differed by 0.01 eV per atom on average in the coupling's effect on the formation energy.", "The hull is built from a list of measured and predicted phases of these elements, in the same method. Most of those were relaxed by a learned potential and then loosely by DFT, which in a few left the potential's cell as it was.", "In our tests the cohesive energies of 22 transition metals missed by 0.4 eV per atom on average, and a compound carries its elements' errors in proportion.", "Without spin–orbit coupling, which lowers free atoms of Tl, Pb, Bi and Po, the cohesive energy is too high.", "The states at the Fermi level are averaged over about 0.1 eV.", "Our list of phases has no other structure of this formula, so none was compared."], "caution": "Some of these results are doubtful; see the notes after them.", "values": {"formation_energy_eV_per_atom": -0.062, "energy_above_hull_meV_per_atom": 91, "cohesive_energy_eV_per_atom": 3.31, "band_gap_eV": 0.0, "states_at_fermi_level_per_eV_per_atom": 0.39, "unenhanced_sommerfeld_coefficient_mJ_per_K2_per_mol_of_atoms": 0.91, "density_g_per_cm3": 11.26, "volume_Å3_per_atom": 24.48, "magnetic_order": "none", "formation_energy_with_spin_orbit_eV_per_atom": -0.043, "band_gap_with_spin_orbit_eV": 0.0, "states_at_fermi_level_with_spin_orbit_per_eV_per_atom": 0.42, "dimensions_of_bonding": 3, "is_polar": false, "nearest_neighbours_Å": {"Au–Sb": 2.74, "Pd–Sb": 2.74, "Pd–Bi": 2.83}, "neighbours": {"Pd": "2 Sb at 2.74 Å, 4 Bi at 2.83 Å and 2 Au at 2.96 Å", "Au": "3 Sb (2 at 2.74 and 1 at 2.93 Å), 2 Bi at 2.93 Å, 1 Pd at 2.96 Å and 2 Au at 3.15 Å", "Bi": "2 Pd at 2.83 Å, 2 Au at 2.93 Å and 1 Sb at 3.22 Å", "Sb": "1 Pd at 2.74 Å, 3 Au (2 at 2.74 and 1 at 2.93 Å) and 1 Bi at 3.22 Å"}, "shortest_distances_of_other_pairs_Å": {"Bi–Bi": 3.52, "Sb–Sb": 3.73}, "lowest_mixture_of_other_formulas": [{"formula": "AuBi", "space_group": "P6_3/mmc", "share_of_atoms": 0.571, "formation_energy_eV_per_atom": -0.004, "structure_is_from": "Alexandria"}, {"formula": "PdSb2", "space_group": "Pa-3", "share_of_atoms": 0.429, "formation_energy_eV_per_atom": -0.353, "structure_is_from": "the Materials Project"}], "energy_above_that_mixture_meV_per_atom": 91, "lower_form_from_a_second_start": {"space_group": "C2/m", "cell": {"a": 12.831, "b": 4.283, "c": 7.733, "beta": 125.95}, "sites": [["Pd", "2a", 0, 0, 0], ["Au", "4i", 0.0961, 0, 0.7356], ["Bi", "4i", 0.432, 0, 0.7079], ["Sb", "4i", 0.2581, 0, 0.219]]}}, "structure": {"cell": {"a": 12.953, "b": 4.169, "c": 7.323, "beta": 119.96}, "sites": [["Pd", "2a", 0, 0, 0], ["Au", "4i", 0.1648, 0, 0.8308], ["Bi", "4i", 0.4847, 0, 0.7259], ["Sb", "4i", 0.2401, 0, 0.2807]], "relaxed_in": "r²SCAN+rVV10", "before_relaxation": {"source": "a calculated one from the Alexandria database", "space_group": "C2/m", "cell": {"a": 13.055, "b": 4.244, "c": 7.354, "beta": 119.53}, "sites": [["Pd", "2a", 0, 0, 0], ["Au", "4i", 0.1685, 0, 0.8335], ["Bi", "4i", 0.4883, 0, 0.7277], ["Sb", "4i", 0.2393, 0, 0.2865]]}}, "notes_on_the_results": {"notes": ["Started from a learned potential's guess instead, DFT relaxes the crystal into another form, with space group C2/m and 24.58 Å³ per atom, which is 14 meV per atom lower, and which the energy above the hull doesn't count.", "Neighbours in that form: Pd has 2 Sb at 2.69 Å, 4 Bi at 2.85 Å and 2 Au at 2.94 Å. Au has 3 Sb (2 at 2.73 and 1 at 3.03 Å), 2 Bi at 2.92 Å, 1 Pd at 2.94 Å and 1 Au at 2.97 Å. Bi has 2 Pd at 2.85 Å, 2 Au at 2.92 Å and 1 Sb at 3.06 Å. Sb has 1 Pd at 2.69 Å, 3 Au (2 at 2.73 and 1 at 3.03 Å) and 1 Bi at 3.06 Å. The shortest Bi–Bi distance is 3.77 Å and Sb–Sb 3.91 Å.", "The other values and the later notes are of the crystal, and not of that form.", "The formation energy is relative to fcc Pd (ferromagnetic in r²SCAN+rVV10, unlike the real metal; the moments lower that metal by about 10 meV per Pd atom), fcc Au, rhombohedral Bi and rhombohedral Sb.", "No lower state came from starting with parallel spins."], "on_the_method": {"known_error": "On compounds with a large volume per atom in our tests, it missed measured formation enthalpies by 0.06 eV per atom and volumes by 1.7% on average. Its competing phases and elements may have used any of our builds. Put on one zero, their energies agreed within 0.13 meV per atom in nine of ten, but about one magnetic run in fifty ended in another state."}}, "run_times": {"relaxation_and_ground_state": ["The learned potential PET-MAD, first guess at the structure, which DFT may not use (7 atoms): 10 s on 4 vCPUs (Intel Xeon).", "Our DFT code, r²SCAN+rVV10 single point, 4 runs (7 atoms): from 15 s (192 k-points, light settings) to 21 s (54 k-points, spin-polarised) on 4 vCPUs (Intel Xeon), summing to 72 s.", "Our DFT code, r²SCAN+rVV10 single point, 6 runs (7 atoms): from 5 s to 15 s (both of those: 189 k-points, spin-polarised, light settings) on 16 vCPUs, summing to 53 s.", "Our DFT code, r²SCAN+rVV10 relaxation, 5 runs (7 atoms): from 7 s (96 k-points, 4 steps) to 23 s (576 k-points, 6 steps) on 16 vCPUs, summing to 78 s.", "Our DFT code, r²SCAN+rVV10 single point with band energies (7 atoms, 288 k-points, bands at 369 k-points): 34 s on 16 vCPUs (Intel Xeon).", "Our DFT code, r²SCAN+rVV10 single point with density of states (7 atoms, 108 k-points, 864-point k-mesh for the density of states): 10 s on 16 vCPUs (Intel Xeon).", "Our DFT code, r²SCAN+rVV10+SOC single point with density of states (7 atoms, 108 k-points, 864-point k-mesh for the density of states): 35 s on 16 vCPUs (Intel Xeon).", "Together these used 61 vCPU-minutes."]}}